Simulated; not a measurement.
{"formula": "Rb4Ge(P2S6)2", "space_group": "C2/c", "property": "relaxed structure and ground state", "method": {"name": "PBE", "program": "VASP 6.6.1", "in_general": "The crystal is relaxed with density functional theory in VASP, a plane-wave PAW code, using PBE, a GGA functional, with spin. DFT starts from a learned potential's guess (PET-MAD or PET-OMat) where that lies near the starting structure, and from the starting structure too where the guess goes far. A few collinear magnetic orders are tried wherever a moment survives, and the relaxation keeps the starting symmetry unless such an order lowers it. All this is at 0 K, for perfectly ordered crystals, without zero-point energy, spin–orbit coupling, a Hubbard U or long-range dispersion forces. VASP gives the energies, forces and stresses, and our own optimiser moves the atoms and the cell, with the stress corrected for the finite cutoff."}, "structure": {"cell": {"a": 12.918, "b": 8.406, "c": 24.268, "beta": 101.68}, "sites": [["Rb", "8f", 0.0993, 0.0692, 0.181], ["Rb", "8f", 0.189, 0.4837, 0.5463], ["Ge", "4e", 0, 0.5262, 0.25], ["P", "8f", 0.0942, 0.3044, 0.8715], ["P", "8f", 0.1422, 0.4338, 0.3828], ["S", "8f", 0.0393, 0.3127, 0.4171], ["S", "8f", 0.0598, 0.3401, 0.6826], ["S", "8f", 0.0701, 0.2209, 0.944], ["S", "8f", 0.1351, 0.3713, 0.2941], ["S", "8f", 0.188, 0.185, 0.8299], ["S", "8f", 0.2065, 0.0793, 0.5791]], "relaxed_in": "PBE", "starting_structure": "a measured one from the Crystallography Open Database", "before_relaxation": {"space_group": "C2/c", "cell": {"a": 12.322, "b": 8.046, "c": 23.574, "beta": 100.62}, "sites": [["Rb", "8f", 0.0935, 0.0725, 0.1861], ["Rb", "8f", 0.1882, 0.4802, 0.5482], ["Ge", "4e", 0, 0.5259, 0.25], ["P", "8f", 0.0905, 0.2996, 0.8719], ["P", "8f", 0.146, 0.4361, 0.3837], ["S", "8f", 0.0431, 0.303, 0.4194], ["S", "8f", 0.0674, 0.343, 0.6817], ["S", "8f", 0.0683, 0.2154, 0.9465], ["S", "8f", 0.1393, 0.3682, 0.2941], ["S", "8f", 0.1826, 0.1726, 0.8266], ["S", "8f", 0.1983, 0.0642, 0.5784]]}}, "values": {"volume_Å3_per_atom": 30.72, "density_g_per_cm3": 2.38, "formation_energy_eV_per_atom": -0.686, "band_gap_eV": 2.17, "least_direct_gap_eV": 2.2, "magnetic_order": "none"}, "measured": ["Measured at an unlisted temperature: a = 12.322 Å, b = 8.046 Å, c = 23.574 Å and β = 100.62° (Morris et al., Journal of the American Chemical Society, 2012; COD 4119039). The relaxed volume is 12.3% larger. In the measured cell, the relaxed fractional coordinates put every atom within 0.16 Å of its measured place."], "notes_on_the_results": {"notes": ["Relaxed Rb₄Ge(P₂S₆)₂: space group C2/c, 42 atoms in the primitive cell, 30.72 Å³ per atom, 2.38 g/cm³", "Neighbours: Rb1 and Rb2 have 10 S at 3.31 to 4.25 Å [2 more S at 4.99 to 5.07 Å]. Ge has 4 S (2 at 2.25 and 2 at 2.26 Å) [GeS₄ tetrahedron, angles 107 to 120°]. P1 and P2 have 3 S at 1.98 to 2.20 Å and 1 P at 2.29 Å. S1 and S6 have 1 P at 1.99 Å and 3 Rb at 3.31 to 3.67 Å. S2 has 1 P at 2.17 Å, 1 Ge at 2.25 Å (P–S–Ge 96°) and 2 Rb at 3.48 and 4.17 Å. S3 has 1 P at 1.98 Å and 4 Rb at 3.63 to 4.15 Å. S4 has 1 P at 2.20 Å, 1 Ge at 2.26 Å (P–S–Ge 102°) and 3 Rb (1 at 3.70, 1 at 3.75 and 1 at 4.09 Å). S5 has 1 P at 2.00 Å and 2 Rb at 3.49 and 3.53 Å. The shortest Rb–P distance is 3.91 Å.", "Formation energy: −0.686 eV per atom, from bcc Rb (space group Im-3m), Ge (space group Fd-3m), black P (space group Cmce; measured enthalpies usually start from red P or else from white P, which lies higher) and orthorhombic S₈ (space group Fddd).", "Magnetism: no moments survive from a start with parallel spins.", "Band gap (PBE): 2.17 eV, indirect, from a point near k = (0.46, 0.02, −0.54) to Γ. At their nearest, the two edges' k-points lie 0.24 Å⁻¹ apart. The least direct gap is 2.20 eV, at Γ. Here k is in the reciprocal axes of the conventional cell."]}, "run_times": {"this_calculation": ["The learned potential PET-MAD, first guess at the structure, which DFT may not use (42 atoms): 11 s on 4 vCPUs (Intel Xeon).", "VASP, PBE single point, 2 runs (42 atoms): 2.6 min (9 k-points, spin-polarised, light settings) and 3.0 min (16 k-points) on 32 vCPUs.", "The learned potential PET-OMat, finite-difference Hessian to precondition DFT's relaxation (42 atoms): 11 s on 4 vCPUs (Intel Xeon).", "VASP, PBE relaxation (42 atoms, 9 k-points, 5 steps): 9.1 min on 32 vCPUs (Intel Xeon).", "VASP, PBE single point with band energies (42 atoms, 9 k-points, bands at 80 k-points): 18 min on 32 vCPUs (AMD EPYC).", "Together these used 18 vCPU-hours."]}}